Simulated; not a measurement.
{"series": "The ions of Ti(NHMe)₄₋ₙ(OMe)ₙ, in the gas", "what_changes": "the number of NHMe ligands that OMe replaces, n", "about": "These values are gathered from the members' own records, and the series may have further members that aren't given here. A pair of members is compared in the methods that have both. The methods disagree on it if two put it in opposite orders, each by more than any stated margin, and it's otherwise too close to tell if one is within that margin. Signs are counted likewise. A percentage is null where the mean size is within the margin. Agreement between methods doesn't show that they're right.", "quantities": [{"quantity": "the vertical ionisation energy, in eV", "methods_and_checks": ["Single points in PySCF, in a triple-zeta basis with diffuse functions (quadruple zeta for CCSD(T)), on ωB97X-D3(BJ) structures, with a shared spin–orbit shift and, unless the value is vertical, zero-point energy. A member may never have been made. The check that follows covers only the members that are marked as within it. On 24 measured vertical ionisation energies of transition metals' compounds (d⁰ and d¹⁰ halides and oxides, metallocenes and two carbonyls), ωB97M-V is off by a mean of 0.22 eV (2.3%), which passes the limit of 5% that was set beforehand, as do its trends."], "members": [{"member": "Ti(NHMe)4", "ωB97M-V": 8.02, "PBE0-D3(BJ)": 7.64, "r²SCAN-D4": 7.35, "B2GP-PLYP-D3(BJ)": 7.94}, {"member": "Ti(NHMe)(OMe)3", "ωB97M-V": 8.48, "PBE0-D3(BJ)": 8.25, "r²SCAN-D4": 8.03, "B2GP-PLYP-D3(BJ)": 8.38}, {"member": "Ti(OMe)4", "ωB97M-V": 9.78, "PBE0-D3(BJ)": 9.29, "r²SCAN-D4": 8.82, "B2GP-PLYP-D3(BJ)": 9.72, "CCSD(T)": 9.82}], "agreement": {"margin": 0.05, "all methods": {"on_each_member's_sign": {"agree": 3, "disagree": 0}, "on_each_pair's_order": {"agree": 3, "disagree": 0}}, "PBE0-D3(BJ) against ωB97M-V": {"on_each_member's_sign": {"agree": 3, "disagree": 0}, "on_each_pair's_order": {"agree": 3, "disagree": 0}, "mean_difference": -0.367, "mean_absolute_difference_as_percent_of_the_mean_size": 4.2, "mean_absolute_difference_in_changes_between_members_as_percent_of_their_mean_size": 14.8}, "r²SCAN-D4 against ωB97M-V": {"on_each_member's_sign": {"agree": 3, "disagree": 0}, "on_each_pair's_order": {"agree": 3, "disagree": 0}, "mean_difference": -0.693, "mean_absolute_difference_as_percent_of_the_mean_size": 7.9, "mean_absolute_difference_in_changes_between_members_as_percent_of_their_mean_size": 29.0}, "B2GP-PLYP-D3(BJ) against ωB97M-V": {"on_each_member's_sign": {"agree": 3, "disagree": 0}, "on_each_pair's_order": {"agree": 3, "disagree": 0}, "mean_difference": -0.08, "mean_absolute_difference_as_percent_of_the_mean_size": 0.9, "mean_absolute_difference_in_changes_between_members_as_percent_of_their_mean_size": 2.3}}}, {"quantity": "the adiabatic ionisation energy, in eV", "methods_and_checks": ["Single points in PySCF, in a triple-zeta basis with diffuse functions (quadruple zeta for CCSD(T)), on ωB97X-D3(BJ) structures, with a shared spin–orbit shift and, unless the value is vertical, zero-point energy. A member may never have been made. Each ion has the lowest form that any start reached. Other isomers weren't searched for, and may lie lower. The check that follows covers only the members that are marked as within it. On 23 measured adiabatic ionisation energies of transition metals' compounds (small oxides, carbonyls, Cp compounds and three monofluorides), ωB97M-V is off by a mean of 0.22 eV (2.9%), which passes the limit of 5% that was set beforehand, as do its trends."], "members": [{"member": "Ti(NHMe)4", "ωB97M-V": 7.24, "PBE0-D3(BJ)": 7.02, "r²SCAN-D4": 6.88, "B2GP-PLYP-D3(BJ)": 7.13}, {"member": "Ti(NHMe)(OMe)3", "ωB97M-V": 7.48, "PBE0-D3(BJ)": 7.35, "r²SCAN-D4": 7.26, "B2GP-PLYP-D3(BJ)": 7.37}, {"member": "Ti(OMe)4", "ωB97M-V": 8.85, "PBE0-D3(BJ)": 8.69, "r²SCAN-D4": 8.56, "B2GP-PLYP-D3(BJ)": 8.82, "CCSD(T)": 8.92}], "agreement": {"margin": 0.05, "all methods": {"on_each_member's_sign": {"agree": 3, "disagree": 0}, "on_each_pair's_order": {"agree": 3, "disagree": 0}}, "PBE0-D3(BJ) against ωB97M-V": {"on_each_member's_sign": {"agree": 3, "disagree": 0}, "on_each_pair's_order": {"agree": 3, "disagree": 0}, "mean_difference": -0.17, "mean_absolute_difference_as_percent_of_the_mean_size": 2.2, "mean_absolute_difference_in_changes_between_members_as_percent_of_their_mean_size": 5.6}, "r²SCAN-D4 against ωB97M-V": {"on_each_member's_sign": {"agree": 3, "disagree": 0}, "on_each_pair's_order": {"agree": 3, "disagree": 0}, "mean_difference": -0.29, "mean_absolute_difference_as_percent_of_the_mean_size": 3.7, "mean_absolute_difference_in_changes_between_members_as_percent_of_their_mean_size": 8.7}, "B2GP-PLYP-D3(BJ) against ωB97M-V": {"on_each_member's_sign": {"agree": 3, "disagree": 0}, "on_each_pair's_order": {"agree": 3, "disagree": 0}, "mean_difference": -0.0833, "mean_absolute_difference_as_percent_of_the_mean_size": 1.1, "mean_absolute_difference_in_changes_between_members_as_percent_of_their_mean_size": 5.0}}}, {"quantity": "the adiabatic electron affinity, in eV", "methods_and_checks": ["Single points in PySCF, in a triple-zeta basis with diffuse functions (quadruple zeta for CCSD(T)), on ωB97X-D3(BJ) structures, with a shared spin–orbit shift and, unless the value is vertical, zero-point energy. A member may never have been made. Each ion has the lowest form that any start reached. Other isomers weren't searched for, and may lie lower. The check that follows covers only the members that are marked as within it. On 36 measured adiabatic electron affinities of transition metals' compounds (mostly oxides and carbonyls, with only two halides), ωB97M-V is off by a mean of 0.20 eV (9.8%), which passes the limit of 12% that was set beforehand, as do its trends."], "members": [{"member": "Ti(NHMe)4", "ωB97M-V": 0.33, "PBE0-D3(BJ)": 0.16, "r²SCAN-D4": 0.01, "B2GP-PLYP-D3(BJ)": -0.01}, {"member": "Ti(NHMe)(OMe)3", "ωB97M-V": 0.47, "PBE0-D3(BJ)": 0.3, "r²SCAN-D4": 0.07, "B2GP-PLYP-D3(BJ)": 0.12}, {"member": "Ti(OMe)4", "ωB97M-V": 0.5, "PBE0-D3(BJ)": 0.32, "r²SCAN-D4": 0.04, "B2GP-PLYP-D3(BJ)": 0.16, "CCSD(T)": 0.23}], "agreement": {"margin": 0.05, "all methods": {"on_each_member's_sign": {"agree": 1, "disagree": 0, "too_close_to_tell": 2}, "on_each_pair's_order": {"agree": 1, "disagree": 0, "too_close_to_tell": 2}}, "PBE0-D3(BJ) against ωB97M-V": {"on_each_member's_sign": {"agree": 3, "disagree": 0}, "on_each_pair's_order": {"agree": 2, "disagree": 0, "too_close_to_tell": 1}, "mean_difference": -0.173, "mean_absolute_difference_as_percent_of_the_mean_size": 40.0, "mean_absolute_difference_in_changes_between_members_as_percent_of_their_mean_size": 5.9}, "r²SCAN-D4 against ωB97M-V": {"on_each_member's_sign": {"agree": 1, "disagree": 0, "too_close_to_tell": 2}, "on_each_pair's_order": {"agree": 1, "disagree": 0, "too_close_to_tell": 2}, "mean_difference": -0.393, "mean_absolute_difference_as_percent_of_the_mean_size": 90.8, "mean_absolute_difference_in_changes_between_members_as_percent_of_their_mean_size": 82.4}, "B2GP-PLYP-D3(BJ) against ωB97M-V": {"on_each_member's_sign": {"agree": 2, "disagree": 0, "too_close_to_tell": 1}, "on_each_pair's_order": {"agree": 2, "disagree": 0, "too_close_to_tell": 1}, "mean_difference": -0.343, "mean_absolute_difference_as_percent_of_the_mean_size": 79.2, "mean_absolute_difference_in_changes_between_members_as_percent_of_their_mean_size": 5.9}}}, {"quantity": "the peak of the total cross section for ionisation by electrons, in Å²", "methods_and_checks": ["The binary-encounter-Bethe (BEB) model, on PySCF's Hartree–Fock orbitals with its threshold moved to DFT's ionisation energy, or on G₀W₀'s levels from ωB97X-D3(BJ). Both have core potentials beyond Ne. On 1 measured peak cross section of a transition metal's compound, BEB on Hartree–Fock's levels is off by 0.30 Å² (2.0%), but that is too few to judge."], "members": [{"member": "Ti(NHMe)4", "BEB on Hartree–Fock's levels": 25.0, "BEB on G₀W₀'s levels": 28.5}, {"member": "Ti(NHMe)(OMe)3", "BEB on Hartree–Fock's levels": 21.1, "BEB on G₀W₀'s levels": 24.7}, {"member": "Ti(OMe)4", "BEB on Hartree–Fock's levels": 20.3, "BEB on G₀W₀'s levels": 23.5}], "agreement": {"BEB on G₀W₀'s levels against BEB on Hartree–Fock's levels": {"on_each_member's_sign": {"agree": 3, "disagree": 0}, "on_each_pair's_order": {"agree": 3, "disagree": 0}, "mean_difference": 3.43, "mean_absolute_difference_as_percent_of_the_mean_size": 15.5, "mean_absolute_difference_in_changes_between_members_as_percent_of_their_mean_size": 8.5}}}, {"quantity": "the mean static electronic polarisability, in Å³", "methods_and_checks": ["ωB97M-V without its VV10 term, in PySCF, with all electrons in x2c-TZVPPall and diffuse functions. The polarisability is the electronic part alone, from the dipole in small static fields. The check that follows covers only the members that are marked as within it. On 16 measured polarisabilities (of hydrides, halides, three metallocenes and OsO4), ωB97M-V is off by a mean of 0.31 Å³ (3.6%), which passes the limit of 6% that was set beforehand, as do its trends."], "members": [{"member": "Ti(NHMe)4", "ωB97M-V": 19.3}, {"member": "Ti(NHMe)(OMe)3", "ωB97M-V": 17.2}, {"member": "Ti(OMe)4", "ωB97M-V": 16.4}]}]}